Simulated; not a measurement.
{"fragment": "Ta(NH2)(HI)", "formula": "TaH3NI", "face": "ε-TaN(10-11)", "about": "Part of a network of reactions for the thermal atomic layer deposition of TaN on itself. The slab was cut from the crystal at rev-vdW-DF2's lattice (a = 5.210, c = 2.913 Å), and is 9.2 Å thick, with its lowest 58% of atoms held and N outermost. In rev-vdW-DF2 it had the lowest surface energy of 12 endings with the film's own formula, of 4 low-index faces that aren't polar, each in its smallest cell. In rev-vdW-DF2's tests of this slab with Cl, CO and an adatom, a finer k-mesh than the energies' moved an energy of adsorption by up to 0.02 eV (0.7%), a wider cell (where the site was the same) by 0.006 eV (0.3%), and more held layers by 0.03 eV (1.1%), where the percentages are of those energies' mean size. Vibrations are taken on a rigid slab, so by the reduced mass the stretch of a bond to one of its N, other than H's, can be a quarter or more too low. The film is taken to be this form of the crystal, though it may grow in another, or be amorphous.", "method": "Plane-wave PAW DFT. rev-vdW-DF2 made the structures and vibrations, from starts that learned potentials proposed, and r²SCAN+rVV10, optB88-vdW and RPBE are single points on those structures. optB88-vdW is close kin to rev-vdW-DF2, so their agreement shows little, and RPBE has no dispersion, so it binds large fragments too weakly. A star marks what is adsorbed. Each fragment is alone in its cell on a clean face, where a film that grows is crowded and rough. Energies are electronic, with no zero-point energy unless they say so. The slab is Ta48N48, with its lowest 56 atoms held, in a cell of 1.12 nm² by 27.5 Å, with a dipole correction. Its k-mesh is 2×2 shifted for structures and 3×3 shifted for energies, which are extrapolated from a Gaussian smearing of 0.2 eV. Each energy had a search for lower electronic states. rev-vdW-DF2's also tested for a magnet, and the other methods have spin only where it found one. Free molecules and solids were relaxed in rev-vdW-DF2 too, in cells and meshes of their own, and each method has one cutoff for them and the slab. Atoms count as bonded within 1.22 times the sum of their covalent radii plus 0.1 Å, and hollows of different stacking aren't told apart. Wavenumbers are with the slab held still, so by the reduced mass the stretch of a bond to one of its atoms is too low, by up to about half where that atom is much the lighter.", "search": "The learned potential PET-MAD relaxed 112 starts, which were made by docking it at random sites. It then tried 64 changes to the lowest. Another learned potential relaxed 144 more starts. DFT relaxed 5 of the proposed structures.", "known_errors": ["Against 9 binding energies of H, O and small molecules on Ru, Rh and Ir, derived from measurements, the mean absolute error was 0.33 eV (29% of the mean size) in rev-vdW-DF2, 0.49 (43%) in r²SCAN+rVV10, 0.33 (29%) in optB88-vdW and 0.29 (25%) in RPBE. In rev-vdW-DF2, all of them were too strong. RPBE's error is mostly that of NH₃ and two alkanes, which it binds too weakly or not at all. In rev-vdW-DF2, 7 differences between them of over 0.2 eV (0.61 on average) were 25% off, and 100% had the right sign. So rev-vdW-DF2 missed our pass mark (0.2 eV and 25%, with differences under 50% off and 85% right in sign). Trends between faces are barely tested. No measured case had a halogen, a precursor or a large ligand, or was on Mo or a compound.", "In all 26 whole reactions that were checked against tabulated enthalpies (of metal halides, carbonyls and RuO₄), all four methods put the way from the gaseous precursor to the film too far uphill, by a mean 1.6 to 1.9 eV a molecule (47% to 57% of the mean size). Their spread doesn't show this error, and how it's shared among the steps is unknown.", "A random 75 early fragments were searched again, about three times as hard and from another seed. In rev-vdW-DF2 that found a state over 0.1 eV lower (3% of a mean formation energy) in 6 of them, by at most 0.8 eV. The larger ones among them had had about 50 to 65 starts on PET-MAD, where later ones have 112."], "first_starts_that_became_something_else_on_PET-MAD": {"Ta(NH2)I* + H*": 57, "TaH(NH2)I*": 12, "Ta(NH2)* + H* + I*": 10, "Ta(NH2)* + HI*": 3, "others": 2}, "formation_energy_eV": {"reaction": "Ta(solid) + HI(g) + NH3(g) → Ta(NH2)(HI)* + 0.5 H2(g)", "rev-vdW-DF2": -1.54, "r²SCAN+rVV10": -1.61, "optB88-vdW": -1.61, "RPBE": -0.43, "range": "1.18 eV, 91% of their mean size (0.07 eV without RPBE)", "signs": "agree"}, "in_rev-vdW-DF2": {"bonded": "Ta to 2 N and 4 Ta; I to 1 Ta; N to 1 Ta", "bonds_to_the_slab_Å": {"Ta1–N(s)": [1.98, 2.07], "Ta1–Ta(s)": [2.81, 2.83, 3.16, 3.16], "I2–Ta(s)": [2.99], "N4–Ta(s)": [2.44]}, "own_bonds_Å": {"Ta1–I2": 2.83, "I2–H3": 1.8, "Ta1–N4": 2.1, "N4–H5": 1.02, "N4–H6": 1.02}, "bader_charge_e": 0.6, "bader_charges_e": {"Ta1": 1.43, "I2": -0.1, "H3": -0.17, "N4": -1.3, "H5": 0.38, "H6": 0.36}, "work_function_eV": {"clean": 4.28, "with_it": 3.69}, "d_band_centre_of_the_bonded_atoms_when_clean_eV": 0.95, "largest_move_of_a_slab_atom_Å": 0.2, "wavenumbers_cm-1": "33 52 81 136 142 185 197 245 356 417 527 594 669 698 1344 1494 3355 3435", "poses_and_their_eV_above_it_on_the_structures_mesh": [["Ta to 2 N and 4 Ta; I to 1 Ta; N to 1 Ta", 0.0], ["Ta to 2 N and 4 Ta; N to 1 Ta", 0.01], ["Ta to 2 N and 4 Ta; N to 1 Ta", 0.18], ["Ta to 2 N and 4 Ta; N to 1 Ta", 0.27]], "structure_Å": "Ta1 0.00 0.00 0.92; I2 2.13 -1.43 2.12; H3 2.65 -0.62 3.63; N4 0.30 1.96 1.59; H5 -0.45 2.56 1.96; H6 1.19 2.27 1.99; Ta(s) -1.73 0.08 -1.29; Ta(s) 0.26 2.68 -0.73; Ta(s) 0.28 -2.60 -0.85; N(s) 0.35 0.61 -0.94; Ta(s) 2.44 -0.04 -0.51; N(s) -1.22 -1.50 0.17"}, "run_times": ["a search for a fragment's poses with the learned potential PET-MAD (102 atoms): 711 s on 16 vCPUs (Intel Xeon).", "relaxations with a learned potential, and not DFT (102 atoms): 32 s on one shared H100.", "rev-vdW-DF2 relaxation of a slab, 6 runs (96 to 102 atoms): 72 to 1,092 s each on 16 vCPUs (AMD EPYC, Intel Xeon).", "rev-vdW-DF2 single point on a slab, with a search for lower electronic states, 4 runs (96 to 102 atoms): 88 to 1,151 s each on 16 vCPUs (AMD EPYC, Intel Xeon).", "r²SCAN+rVV10 single point on a slab, with a search for lower electronic states, 2 runs (96 to 102 atoms): 280 to 281 s each on 16 vCPUs (AMD EPYC).", "optB88-vdW single point on a slab, with a search for lower electronic states, 2 runs (96 to 102 atoms): 127 to 134 s each on 16 vCPUs (Intel Xeon).", "RPBE single point on a slab, with a search for lower electronic states, 2 runs (96 to 102 atoms): 100 to 103 s each on 16 vCPUs (AMD EPYC, Intel Xeon).", "rev-vdW-DF2 force constants of an adsorbate by finite differences in the DFT code (102 atoms): 1,866 s on 16 vCPUs (Intel Xeon)."]}